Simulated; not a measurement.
{"formula": "Fr2AgSbCl6", "space_group": "Fm-3m", "property": "relaxed structure and formation energy", "method": {"name": "r²SCAN+rVV10", "program": "dft", "known_error": "On compounds with a large volume per atom in our tests, it missed measured formation enthalpies by 0.06 eV per atom and volumes by 1.7% on average."}, "notes": ["A learned potential took the relaxation's first steps, and DFT finished it. No distortion of lower symmetry was looked for, except any that an order of spins or orbitals brings, so the crystal may be unstable against one.", "The values with spin–orbit coupling rest on a further run, with no atom moved. All the others leave it out.", "The hull is built from a list of measured and predicted phases of these elements, in the same method. Most of those were relaxed by a learned potential and then loosely by DFT, which in a few left the potential's cell as it was.", "Our list of phases has no other structure of this formula, so none was compared.", "Nearly all the compounds of Fr from which the hull is built are copies of like elements' compounds, so a missing competing phase is likelier than usual.", "Francium has no stable isotope, so this crystal is radioactive.", "r²SCAN+rVV10 puts Cu's and Ag's filled d levels too high, so such a compound's gap is typically 1 to 2 eV too narrow, and can close."], "values": {"formation_energy_eV_per_atom": -1.567, "energy_above_hull_meV_per_atom": 0, "band_gap_eV": 1.59, "gap_is_direct": false, "least_direct_gap_eV": 2.65, "density_g_per_cm3": 4.87, "volume_Å3_per_atom": 30.32, "magnetic_order": "none", "formation_energy_with_spin_orbit_eV_per_atom": -1.561, "band_gap_with_spin_orbit_eV": 1.54, "least_direct_gap_with_spin_orbit_eV": 2.59, "dimensions_of_bonding": 3, "is_polar": false, "nearest_neighbours_Å": {"Sb–Cl": 2.65, "Ag–Cl": 2.68, "Fr–Cl": 3.77}, "neighbours": {"Fr": "12 Cl at 3.77 Å [FrCl₁₂ cuboctahedron]", "Ag": "6 Cl at 2.68 Å [AgCl₆ octahedron]", "Sb": "6 Cl at 2.65 Å [SbCl₆ octahedron]", "Cl": "1 Sb at 2.65 Å, 1 Ag at 2.68 Å (Sb–Cl–Ag 180°) and 4 Fr at 3.77 Å"}, "lowest_mixture_of_other_formulas": [{"formula": "Fr3Sb2Cl9", "space_group": "P-3m1", "share_of_atoms": 0.7, "formation_energy_eV_per_atom": -1.695, "structure_is_by_analogy": true}, {"formula": "FrAgCl2", "space_group": "Cmcm", "share_of_atoms": 0.2, "formation_energy_eV_per_atom": -1.486, "structure_is_by_analogy": true}, {"formula": "AgCl", "space_group": "Fm-3m", "share_of_atoms": 0.1, "formation_energy_eV_per_atom": -0.673, "structure_is_from": "the Materials Project"}], "energy_above_that_mixture_meV_per_atom": -16}, "structure": {"cell": {"a": 10.664}, "sites": [["Fr", "8c", 0.25, 0.25, 0.25], ["Ag", "4a", 0, 0, 0], ["Sb", "4b", 0.5, 0.5, 0.5], ["Cl", "24e", 0.2516, 0, 0]], "relaxed_in": "r²SCAN+rVV10", "before_relaxation": {"source": "a guess, made by putting other elements into another crystal's structure, with its cell estimated from like compounds, by learned potentials and a fit to DFT's volumes", "space_group": "Fm-3m", "cell": {"a": 10.827}, "sites": [["Fr", "8c", 0.25, 0.25, 0.25], ["Ag", "4a", 0, 0, 0], ["Sb", "4b", 0.5, 0.5, 0.5], ["Cl", "24e", 0.2518, 0, 0]]}}, "notes_on_the_results": {"notes": ["Through its 6 Cl, Ag shares corners with 6 Sb. Through its 6 Cl, Sb shares corners with 6 Ag. That count leaves out Fr.", "The formation energy is relative to bcc Fr (a calculated form, as the solid has never been made), fcc Ag, rhombohedral Sb and Cl₂ molecules.", "The relaxed crystal is itself among the listed phases, one built by analogy with a form of Cs₂AgSbCl₆.", "No moments survive from a start with parallel spins.", "The band gap is indirect, from X to L. The least direct gap lies at a point near k = (0.78, 0.44, 0.22). Here k is in the reciprocal axes of the conventional cell."]}, "run_times": {"relaxation_and_ground_state": ["The learned potential PET-MAD, first guess at the structure, which DFT may not use (10 atoms): 12 s on 4 vCPUs (AMD EPYC).", "r²SCAN+rVV10 single point, 3 runs (10 atoms): from 14 s (3×3×3 k-mesh) to 48 s (3×3×3 k-mesh, spin-polarised) on 4 vCPUs (Intel Xeon), summing to 88 s.", "r²SCAN+rVV10 relaxation (10 atoms, 3×3×3 k-mesh, 4 steps): 63 s on 4 vCPUs (Intel Xeon).", "r²SCAN+rVV10 single point with band energies, 2 runs (10 atoms, 3×3×3 k-mesh): 27 s (bands at 14 k-points) and 31 s (bands at 22 k-points) on 4 vCPUs (Intel Xeon).", "r²SCAN+rVV10+SOC single point with band energies (10 atoms, 3×3×3 k-mesh, bands at 7 k-points): 36 s on 16 vCPUs (Intel Xeon).", "Together these used 24 vCPU-minutes."]}}